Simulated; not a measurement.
{"formula": "Ca3Mg7Pt4", "space_group": "C2/m", "property": "plasma frequency and Fermi velocity", "method": {"name": "r²SCAN", "program": "The DFT code and BoltzTraP2 26.3.1", "known_error": "In our tests on 28 metals, its plasma frequencies missed the measured ones by 13% in the median and were mostly too high, most of all in the magnets Fe and FeSn, at 1.7 and 2.6 times the measured."}, "notes": ["BoltzTraP2 interpolated the bands from 4222 irreducible k-points. The sums over the Fermi surface are at 300 K, without spin–orbit coupling. The plasma frequency is Drude's, unscreened. All electrons are taken to have one mean free path λ, which isn't calculated. Correlations that make electrons heavier are left out."], "structure": {"cell": {"a": 16.298, "b": 4.309, "c": 10.359, "beta": 124.68}, "sites": [["Ca", "2a", 0, 0, 0], ["Ca", "4i", 0.3057, 0, 0.2904], ["Mg", "2c", 0, 0, 0.5], ["Mg", "4i", 0.1697, 0, 0.4257], ["Mg", "4i", 0.3152, 0, 0.9798], ["Mg", "4i", 0.4893, 0, 0.7178], ["Pt", "4i", 0.1081, 0, 0.8168], ["Pt", "4i", 0.3318, 0, 0.7307]], "relaxed_in": "r²SCAN", "starting_structure": "a calculated one from the Alexandria database"}, "values": {"plasma_frequency_eV": 3.89, "rms_fermi_velocity_1e5_m_per_s": 5.76, "resistivity_times_mean_free_path_1e-16_ohm_m2": 20.2, "lowest_plasma_frequency_eV": 3.41, "highest_plasma_frequency_eV": 4.29, "resistivity_times_mean_free_path_along_best_axis_1e-16_ohm_m2": 16.6, "resistivity_times_mean_free_path_along_worst_axis_1e-16_ohm_m2": 26.0}, "ground_state": {"method": "r²SCAN", "program": "dft", "energy_above_hull_meV_per_atom": 33, "magnetic_order": "none"}, "notes_on_the_results": {"notes": ["The plasma frequency is 4.29 eV along b, 3.92 at 20° from the normal to the bc plane and 3.41 at 20° from c, with a root mean square of 3.89. On their own k-mesh, these sums have 0.37 states per eV and atom at the Fermi level.", "The resistivity times λ is 16.6 × 10⁻¹⁶ Ω m² along b, 20.1 at 19° from the normal to the bc plane and 26.0 at 19° from c, with a harmonic mean of 20.2."]}, "run_times": {"this_property": ["r²SCAN single point with band energies, 13 runs (14 atoms, 160 k-points): from 16 s (bands at 85 k-points) to 48 s (bands at 1,055 k-points) on 16 vCPUs (AMD EPYC), summing to 6.5 min.", "BoltzTraP2, band interpolation and Boltzmann transport, 4 runs (14 atoms, 8 bands): from 4 s (85 irreducible k-points) to 11 s (1,453 irreducible k-points) on 4 vCPUs (Intel Xeon), summing to 26 s.", "BoltzTraP2, band interpolation and Boltzmann transport (14 atoms, 8 bands, 4,222 irreducible k-points): 45 s on 32 vCPUs (Intel Xeon).", "Together these used 2.2 vCPU-hours."]}}